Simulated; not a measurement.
{"formula": "Bi2Te3", "space_group": "R-3m", "property": "barrier to an ion's migration", "of": {"ion": "Te", "charge": -2, "mechanism": "vacancy", "path": "the easiest"}, "method": {"name": "HSE06 in a supercell, on paths from nudged elastic bands in the learned potential PET-MAD", "program": "The DFT code, with UPET 0.3.1 and ASE 3.30 for the paths", "known_error": "In our tests on 21 barriers of charged defects in insulators, nearly all of them vacancies, HSE06 missed the measured one by 0.16 eV on average and was too low in 17, where r²SCAN missed by 0.13 eV."}, "notes": ["The barrier is the least energy, above the lowest form of one isolated vacancy, at which the hops that were found join into an endless path. The energy to make the vacancy, its binding to other defects, and zero-point motion are left out.", "The potential's own values and the size corrections come from structures that the learned potential PET-MAD relaxed and DFT didn't. The potential was trained on r²SCAN, and has no notion of charge.", "Each energy has its own size correction, for the strain between the defect and its periodic copies, which the potential finds in a cell of 320 atoms.", "HSE06 samples the supercell's whole zone with a mesh of 4 k-points.", "The limiting hop is that of DFT's path, and needn't be the one that sets the potential's own barrier.", "An element's sites are numbered in the order in which the structure lists them.", "The search follows a limited number of forms and hops, and can miss a lower path.", "Fixed settings of the search for hops, unless a run says otherwise: BFGS relaxes the defect's forms to 0.015 eV/Å or for 150 steps, whichever comes first. A band starts with 5 to 9 images between its ends, and has springs of 1 eV/Å² and the improved tangent. FIRE moves it to 0.3 eV/Å or for 25 steps, and then, with its top image climbing and looser limits for the others, to 0.04 eV/Å or for 80 steps. A band that passes a resting place is split there. A top image that hasn't settled is then moved on its own, by BFGS. A hop is given up if its ends relax to other places, if over 0.12 eV/Å is left on its top image, or if an atom jumps over 2.2 Å between images. In a larger cell BFGS relaxes each form and saddle to 0.01 eV/Å or for 110 steps, with a saddle kept from moving along its band. Any band still running 120 minutes into the search is stopped, and so is any relaxation at 180 minutes.", "Fixed settings of DFT's correction of a hop: it takes up to 10 quasi-Newton steps, which start from the potential's force constants and move no atom over 0.2 Å. They end once the next is predicted to change the energy by under 0.02 eV, or 0.06 after the last that is allowed, and that change is added. A saddle whose first forces reach 0.15 eV/Å (rms) is also tested by a step off it, if any step is left. HSE06 takes its own such steps after the semilocal functional's, from that one's geometry and force constants wherever it has settled the cell.", "The values leave out spin–orbit coupling.", "The remaining notes are on the crystal's structure and ground state.", "The ground state's two gaps alone don't show whether spin–orbit coupling has inverted the bands.", "Without spin–orbit coupling, the gap in r²SCAN+rVV10 of a compound of Pb, Bi or Po can be far wider than the real one, as it is in PbTe and Bi₂Te₃.", "With spin–orbit coupling a gap in r²SCAN+rVV10 is usually too narrow, unless the bands are inverted, so it needn't be nearer the real one than the gap without."], "caution": "Some of these results are doubtful; see the notes after them.", "values": {"barrier_eV": 1.09, "path_crosses_the_crystal": "in the ab plane", "hops_calculated_in_DFT": [{"between": "Te2 and Te2", "length_Å": 4.39, "direction": "along a", "saddle_above_the_lowest_form_eV": 1.09}, {"between": "Te2 and Te2", "length_Å": 3.92, "saddle_above_the_lowest_form_eV": 1.16}], "energy_above_the_lowest_form_eV": {"Te2": 0.0, "Te1": 0.3}, "neighbours_of_the_moving_ion": {"at_the_limiting_saddle": "3 Bi at 2.90 to 3.28 Å and 3 Te at 3.43 to 3.87 Å", "nearest_other_atom_there": "Te at 4.29 Å", "nearest_Bi_there_had_they_not_moved": "2.39 to 3.40 Å", "nearest_Bi_when_it_is_on_its_lattice_site": "3 at 3.06 Å"}, "size_correction_in_the_barrier_eV": -0.01, "by_the_learned_potential_alone": {"barrier_eV": 1.1, "energies_along_the_limiting_hop_without_size_correction_eV": [0.0, 0.22, 0.65, 1.01, 1.21, 1.27, 1.21, 1.01, 0.65, 0.2, 0.0], "limiting_hop_bows_by_Å": 0.5}}, "structure": {"cell": {"a": 4.393, "c": 31.47}, "sites": [["Bi", "6c", 0, 0, 0.3982], ["Te", "3a", 0, 0, 0], ["Te", "6c", 0, 0, 0.2141]], "relaxed_in": "r²SCAN+rVV10", "starting_structure": "a measured one from the Crystallography Open Database"}, "ground_state": {"method": "r²SCAN+rVV10", "program": "dft", "energy_above_hull_meV_per_atom": 0, "magnetic_order": "none"}, "notes_on_the_results": {"notes": ["The supercell has 80 atoms and repeats every 14.6 Å, with the crystal's lattice held. The vacancy is made by removing Te²⁻, against a uniform background charge, so no polaron goes with it. The lattice is r²SCAN+rVV10's, and HSE06's own could give another barrier. Nothing is added to HSE06 for the dispersion forces that the ground state's method has. The potential has no notion of charge, so its own energies may be those of another charge.", "As the potential relaxes it, without DFT, the vacancy is lowest at Te2. It is 0.13 eV higher at Te1.", "For comparison, r²SCAN+rVV10 by the DFT code puts the limiting saddle 1.14 eV above the same form of the vacancy, with the same correction for the cell's size, where HSE06 has 1.09.", "On the vacancy as r²SCAN+rVV10 had relaxed it, HSE06 found forces of 0.11 eV/Å (rms), and took 1 step, which moved atoms by up to 0.06 Å. On the saddle as r²SCAN+rVV10 had relaxed it, HSE06 found forces of 0.10 eV/Å (rms), and took 1 step, which moved atoms by up to 0.07 Å.", "HSE06's barrier was sought only for the easiest path. In the semilocal functional, the easiest path takes 1.14 eV, and joining hops into one network in all three directions takes 1.35 eV, by a calculation that rests partly on structures which only the potential relaxed.", "To the potential this lattice is squeezed, with a mean pressure of 0.8 GPa, which can shift its own values.", "In the supercell the potential has 1.09 eV for the saddle that limits its own easiest path, and on the same structures, with no atom moved, a second potential, PET-OMat, has 1.13 eV.", "The remaining notes are on the crystal's structure and ground state.", "Learned potentials relaxed some other structures of this formula and put them higher, and DFT didn't calculate them, so one may still be lower."]}, "run_times": {"this_property": ["HSE06 single point (5 atoms, 50 k-points): 12 s on 16 vCPUs (AMD EPYC).", "HSE06 single point, 8 runs (79 atoms, 4 k-points, charged cell): 44 min to 4.1 h each on 32 vCPUs (AMD EPYC), summing to 19 h.", "r²SCAN+rVV10 single point (5 atoms, 50 k-points): 5 s on 4 vCPUs (AMD EPYC).", "r²SCAN+rVV10 single point, 10 runs (79 atoms, 4 k-points, charged cell): 58 s to 2.6 min each on 16 vCPUs, summing to 16 min.", "The learned potential PET-MAD, relaxations and nudged elastic bands for a vacancy's hops (79 atoms, at least 5 paths, minima and saddles relaxed again with 319 atoms): 4.3 min on 16 vCPUs (AMD EPYC).", "The learned potential PET-MAD, finite-difference Hessian to precondition DFT's steps, 4 runs (79 atoms): 92 s to 2.2 min each on 4 vCPUs (AMD EPYC), summing to 7.8 min.", "Together these used 608 vCPU-hours."]}}